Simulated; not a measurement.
{"formula": "KZn4As2P", "space_group": "P4/mmm", "property": "band gap", "method": {"name": "HSE06, without phonons or spin–orbit coupling, but for the values that name the coupling", "program": "dft", "known_error": "In our tests on 27 semiconductors to which it gave under 1 eV, HSE06 missed the measured gap by 0.2 eV on average."}, "notes": ["The change that spin–orbit coupling makes to the gap is from HSE06 made self-consistent with it.", "In our tests on 16 gaps under 4 eV, HSE06 with the coupling was 0.2 eV narrower than measured on average, and it can be 1 eV narrower in an ionic crystal."], "values": {"band_gap_eV": 0.67, "gap_type": "indirect, but nearly direct", "valence_top_at": "Z", "conduction_bottom_at": "Γ", "least_direct_gap_eV": 0.68, "least_direct_gap_at": "Γ", "band_gap_with_spin_orbit_eV": 0.6, "gap_type_with_spin_orbit": "direct", "valence_top_with_spin_orbit_at": "Γ", "least_direct_gap_with_spin_orbit_eV": 0.6}, "structure": {"cell": {"a": 4.086, "c": 10.085}, "sites": [["K", "1a", 0, 0, 0], ["Zn", "4i", 0, 0.5, 0.3449], ["As", "2h", 0.5, 0.5, 0.2059], ["P", "1b", 0, 0, 0.5]], "relaxed_in": "r²SCAN", "starting_structure": "a calculated one, made by putting other elements into a structure from the Materials Project or the Crystallography Open Database and relaxing it with the learned potential PET-OMat"}, "ground_state": {"method": "r²SCAN", "program": "dft", "energy_above_hull_meV_per_atom": 10, "band_gap_eV": 0.23, "magnetic_order": "none"}, "run_times": {"this_property": ["HSE06 single point with band energies, 6 runs (8 atoms, 147 k-points): from 19 s (bands at 5 k-points) to 31 s (bands at 6 k-points) on 16 vCPUs, summing to 2.4 min.", "r²SCAN+SOC single point with band energies (8 atoms, 72 k-points, with a search for the band edges over many further k-points): 7 s on 16 vCPUs (Intel Xeon).", "HSE06+SOC single point with band energies, 6 runs (8 atoms, 147 k-points): from 2.2 min (bands at 1 k-point) to 3.9 min (bands at 5 k-points) on 32 vCPUs (Intel Xeon), summing to 19 min.", "Together these used 11 vCPU-hours."]}}